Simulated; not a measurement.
{"formula": "LaPuO2Te", "space_group": "I4mm", "property": "effective masses", "method": {"name": "r²SCAN without spin–orbit coupling or phonons, as the bare bands' conductivity masses, averaged over each edge's carriers at 300 K", "program": "The DFT code and BoltzTraP2 26.3.1"}, "notes": ["A carrier's mass is the harmonic mean over directions.", "The distance to the next band is the least at one k-point, among the states within 0.1 eV of the edge.", "The masses are averaged over magnetic domains.", "A density-of-states mass is that of one band with both spins which would hold as many carriers.", "The moments are held in their order, which a real crystal may have lost at 300 K. Another order, even of nearly the same energy, can halve or double a heavy mass.", "In reality an actinide's 5f bands are much changed by spin–orbit coupling and by correlation, which are left out, so the figures for any edge that is made of them are only a rough guide.", "Coordinates of k are in the reciprocal axes of the conventional cell.", "The remaining notes are on the crystal's structure and ground state.", "A partly filled 5f shell has several states in r²SCAN, and a calculation can end in one that is up to 0.1 eV per atom above the lowest, with another gap and another ranking of the magnetic orders.", "r²SCAN puts the filled 5f levels of plutonium too high and the empty ones too low, so the real gap may be much wider than r²SCAN's, as it was by 1.5 to 2 eV in our tests of three dioxides.", "r²SCAN can choose the wrong magnetic order, or give one to a crystal that really has none."], "caution": "Some of these results are doubtful; see the notes after them.", "values": {"electron_mass_mₑ": 3.4, "electron_masses_by_direction_mₑ": {"in the ab plane": 2.4, "along c": 24}, "electron_density_of_states_mass_mₑ": 3.4, "effective_density_of_conduction_states_at_300_K_per_cm3": 1.6e+20, "conduction_bottom_at": "Γ", "distance_to_the_next_conduction_band_of_its_spin_eV": 0.05, "distance_to_the_conduction_bottom_of_the_other_spin_eV": 1.01, "hole_mass_mₑ": 8.0, "hole_masses_by_direction_mₑ": {"in the ab plane": 9.3, "along c": 6.3}, "hole_density_of_states_mass_mₑ": 11, "effective_density_of_valence_states_at_300_K_per_cm3": 8.7e+20, "valence_top_at": "near k = (0.22, 0.11, 1)", "distance_to_the_next_valence_band_of_its_spin_eV": 0.29, "distance_to_the_valence_top_of_the_other_spin_eV": 1.08}, "structure": {"cell": {"a": 4.069, "c": 12.991}, "sites": [["La", "2a", 0, 0, 0], ["Pu", "2a", 0, 0, 0.3154], ["O", "4b", 0, 0.5, 0.4043], ["Te", "2a", 0, 0, 0.6599]], "relaxed_in": "r²SCAN", "starting_structure": "a calculated one from the Alexandria database"}, "ground_state": {"method": "r²SCAN", "program": "dft", "energy_above_hull_meV_per_atom": 3, "magnetic_order": "ferromagnetic", "kind_of_order_is_decided_in_this_method": false}, "notes_on_the_results": {"notes": ["HSE06 puts the conduction bottom at zone-boundary point k = (0, 0, 1), so the electrons' masses may differ from these.", "HSE06 puts the valence top near k = (0.25, 0, 0), so the holes' masses may differ from these.", "The gap of these bands, 0.45 eV, is well under HSE06's, 2.33, so their edges may be other states than the real ones, or have other shapes.", "The remaining notes are on the crystal's structure and ground state.", "The ground state's moments on plutonium are the spins alone, without the orbital moments that spin–orbit coupling brings. The real moments on plutonium, and their order, may be quite different, or they may vanish.", "A distortion to a lower symmetry strains the crystal by up to 0.7% and shifts atoms by up to 0.07 Å, which is averaged out in the structure that is given."], "on_the_method": {"known_error": "We have no test on magnets or on bands as narrow as its electrons' and holes', whose masses depend strongly on the functional, and whose real carriers often hop as small polarons."}}, "run_times": {"this_property": ["r²SCAN single point with band energies, 4 runs (5 atoms, 405 k-points, spin-polarised): from 58 s to 71 s (both of those: bands at 320 k-points) on 16 vCPUs (Intel Xeon), summing to 4.4 min.", "r²SCAN single point with band energies, 2 runs (5 atoms, 405 k-points, spin-polarised): 1.7 min (bands at 2 k-points) and 2.5 min (bands at 48 k-points) on 4 vCPUs (Intel Xeon).", "BoltzTraP2, band interpolation and Boltzmann transport (5 atoms, 4 bands, 454 irreducible k-points): 8 s on 4 vCPUs (Intel Xeon).", "Together these used 88 vCPU-minutes."]}}